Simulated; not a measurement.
{"material": "amorphous SiO₂/largely crystalline HfO₂ with an oxide layer of 75% Y and 25% Li", "family": "dipole layers between amorphous silica and largely crystalline hafnia", "design": {"dopant": "Li", "codopant": "Y", "share": 75}, "added_cations_1e14_per_cm2": {"Li": 1.81, "Y": 5.44}, "method": "Learned potentials made this structure. NEP89 quenched the two films, and PET-MAD relaxed them, and then, with every mass set to 25 u, melted the middle of the stack at 5000 K, held it at 3200 K for 4.5 ps, cooled it to 1400 K in 9 ps and then to 100 K, and relaxed it. r²SCAN at 500 eV (PAW, Γ point, dipole correction) then relaxed it for up to 12 steps, towards 0.12 eV/Å. Atoms tagged 0 stayed where the potentials put them, and those tagged 2 moved as one body. The undoped stacks' and crystalline oxides' values were calculated beforehand in the DFT code, with the same PAW files. A threshold shift is the vacuum step of a blank, which is the same stack with a layer of HfO₂, less this stack's.", "check_against_measurements": "This method missed its check: for six elements, differences between mean shifts were 0.32 V off, where 0.25 was allowed and predicting no change gives 0.44. That supports a large change's direction, and not its size. The other quantities are unchecked. No measured shift was compared for Li. Measured with Y alone, in other stacks: −0.14 V for 0.1 nm of its oxide, and −0.22 V for 0.7 nm (Zheng et al., IEEE Transactions on Electron Devices, 2022).", "limits": "There is no silicon channel, gate metal or fixed charge, and the layer was put at the interface by hand. The potentials have no explicit long-range electrostatics. PET-MAD's energies favour large dipoles more than r²SCAN's do, so it probably exaggerates differences between layers. The slab's free faces can set its gap. The melt's height is fixed by an assumed volume for each oxide, which the added thickness mostly repeats.", "note": "This is one small glass. Its step scatters from glass to glass by 0.6 to 1.2 V, depending on the layer, so only the mean of many is a prediction. A state's shares are as the DFT code divides it among the atoms, and another division would give other shares.", "zero_of_the_shifts": "The blank only adds HfO₂ to HfO₂, which should shift nothing, yet its vacuum step lies 0.26 ± 0.05 V from that of the stack with no layer, for an unknown cause. So the zero of these shifts is unsure by about that much, and those from the blank were mostly more negative than the measured ones.", "threshold_shift_of_all_cells_V": {"mean": -0.529, "standard_error": 0.073, "cells": 128, "mean_from_the_stack_with_no_layer": -0.265}, "r2SCAN": {"vacuum_step_hafnia_less_silica_eV": -1.093, "slab_gap_eV": 4.002, "highest_filled_state_shares": {"O": 0.95, "Si": 0.02, "Hf": 0.02, "Y": 0.01, "Li": 0.0}, "lowest_empty_state_shares": {"O": 0.39, "Si": 0.0, "Hf": 0.61, "Y": 0.0, "Li": 0.0}, "threshold_shift_V": -0.803, "largest_force_left_eV_per_angstrom": 0.162, "dopants": {"Li": {"effective_coordination_number": 3.16, "oxygen_bond_angstrom": 2.0, "share_of_its_oxygens_on_Si": 1.0, "share_of_its_oxygens_on_Hf": 0.0}, "Y": {"effective_coordination_number": 5.61, "oxygen_bond_angstrom": 2.281, "share_of_its_oxygens_on_Si": 0.63, "share_of_its_oxygens_on_Hf": 0.52}}, "Si_O_Si_bridges": 40, "oxygens_on_one_Si": 16, "O_O_bonds": 0}, "structure_from_the_learned_potentials": {"cell_angstrom": [10.5, 10.5, 29.0], "elements": "O O O O Si Si O Si Si Si Si O O Si O O O O Si O O O Si O O O Si Si O Si Si Si Si O O O O Si O O O Si O Si O O O O Si O O O O O O Si Si O Si O O O O O Si O O O O Si O O Hf O O O O O O O O O O O O O O Hf O Hf O Hf O O Hf O O O O O Hf Hf O Hf O O O O O Hf O Hf Hf Hf O Hf O Hf O Hf O O O O O O Hf Hf Hf O Hf O O O Hf Hf Hf O O O O Hf Hf O O O Y O Y Y O O O Li O Y O Y Y O O Li", "tags": "111001101011111101001001001001000101011101111011100000110100111010100101112111121122211222112212121121212222222112221212121211122212112121121112111111111111111111", "positions_angstrom": [[1.019, 2.958, 10.229], [1.8, 9.036, 11.554], [1.05, 6.976, 13.253], [1.158, 9.436, 7.368], [10.282, 9.322, 8.175], [7.799, 5.921, 13.989], [4.236, 2.121, 12.479], [3.871, 9.848, 6.683], [1.334, 1.637, 11.102], [7.702, 5.45, 6.634], [3.774, 0.238, 9.611], [4.524, 6.843, 11.279], [1.496, 5.243, 11.389], [10.275, 7.951, 13.431], [3.2, 10.482, 13.669], [0.302, 4.468, 13.711], [6.388, 6.367, 6.435], [8.993, 7.024, 13.859], [8.786, 3.986, 9.027], [4.925, 8.612, 6.513], [10.189, 4.901, 9.296], [4.45, 1.598, 9.004], [5.206, 7.167, 7.196], [6.556, 0.003, 15.829], [5.641, 7.363, 8.761], [8.546, 9.056, 5.595], [5.733, 7.428, 15.164], [4.771, 2.083, 7.491], [7.656, 3.997, 5.9], [1.191, 4.541, 9.971], [1.164, 9.407, 5.757], [3.706, 4.853, 8.091], [9.131, 0.048, 5.998], [4.795, 4.978, 9.296], [3.899, 6.18, 7.155], [8.307, 3.599, 10.472], [9.299, 10.493, 7.627], [7.3, 4.463, 11.409], [9.776, 8.758, 12.128], [8.091, 5.353, 15.478], [9.624, 7.906, 7.714], [0.354, 9.536, 11.197], [3.403, 2.11, 14.987], [7.153, 1.422, 15.221], [4.552, 9.927, 10.727], [0.422, 7.996, 5.349], [2.385, 0.825, 10.211], [6.365, 6.682, 13.824], [5.393, 6.328, 10.039], [3.931, 3.467, 7.259], [6.352, 2.299, 7.359], [4.395, 0.877, 6.448], [0.125, 0.099, 5.291], [2.744, 9.601, 5.498], [10.432, 8.888, 14.715], [3.084, 1.583, 13.465], [9.46, 7.758, 6.078], [8.77, 1.637, 15.122], [7.792, 2.586, 6.705], [8.871, 6.288, 5.858], [5.411, 4.054, 13.962], [6.131, 3.41, 11.615], [8.009, 4.838, 12.807], [8.246, 1.367, 5.716], [5.606, 2.78, 13.011], [8.867, 2.793, 7.916], [0.054, 0.639, 11.21], [2.251, 5.004, 8.79], [7.91, 5.144, 8.24], [1.465, 5.377, 13.087], [3.472, 9.816, 8.271], [10.371, 9.026, 9.718], [1.741, 2.406, 17.967], [1.949, 9.78, 16.437], [1.372, 9.482, 23.706], [5.525, 5.924, 19.468], [0.284, 9.371, 19.887], [6.514, 2.518, 16.233], [2.8, 4.267, 17.791], [6.614, 5.983, 23.709], [3.302, 9.519, 19.891], [2.985, 2.518, 19.961], [1.686, 7.731, 21.889], [9.43, 9.486, 23.656], [9.426, 5.991, 23.664], [9.138, 9.401, 17.016], [0.342, 3.254, 19.031], [5.467, 0.734, 23.278], [4.217, 4.241, 21.696], [8.059, 5.987, 22.187], [5.78, 8.179, 18.332], [4.318, 7.59, 19.544], [4.216, 0.734, 21.691], [6.942, 4.236, 21.893], [6.596, 6.034, 17.722], [6.941, 0.735, 21.893], [3.014, 5.897, 20.005], [4.172, 5.994, 23.654], [8.28, 6.042, 20.203], [0.345, 5.47, 16.669], [5.47, 4.235, 23.281], [4.364, 0.922, 19.566], [6.94, 7.735, 21.896], [4.26, 4.238, 19.441], [1.69, 0.734, 21.889], [9.469, 0.735, 21.703], [9.428, 2.485, 23.658], [6.615, 9.485, 23.709], [1.687, 4.238, 21.884], [2.804, 9.483, 22.173], [4.173, 9.486, 23.646], [9.491, 0.576, 19.536], [1.728, 9.35, 18.375], [0.224, 0.733, 23.284], [9.468, 4.238, 21.704], [5.466, 7.734, 23.282], [0.46, 7.773, 17.949], [0.225, 4.234, 23.285], [8.287, 7.178, 18.049], [0.222, 7.732, 23.287], [2.937, 7.576, 18.089], [1.371, 5.98, 23.707], [8.215, 9.473, 19.849], [1.371, 2.487, 23.7], [7.968, 4.325, 18.104], [5.536, 2.63, 19.764], [6.907, 2.527, 18.232], [2.807, 5.985, 22.176], [8.057, 9.485, 22.185], [4.174, 2.486, 23.645], [9.314, 4.343, 19.64], [6.615, 2.485, 23.705], [3.318, 0.995, 17.852], [0.617, 0.673, 18.27], [8.059, 2.485, 22.184], [9.535, 7.684, 19.582], [2.806, 2.486, 22.171], [5.401, 4.166, 17.715], [8.374, 2.46, 20.059], [9.469, 7.732, 21.703], [0.226, 5.919, 19.647], [1.556, 5.981, 18.185], [7.219, 9.542, 17.569], [4.216, 7.734, 21.693], [8.33, 1.054, 17.945], [7.011, 7.905, 16.058], [9.871, 3.808, 15.45], [4.633, 8.476, 14.658], [10.404, 0.277, 15.946], [3.916, 10.407, 15.752], [1.725, 1.976, 12.65], [2.904, 5.169, 13.796], [5.168, 6.221, 16.146], [4.503, 5.463, 12.819], [6.508, 1.634, 13.723], [3.755, 8.746, 12.295], [0.829, 2.381, 16.224], [9.48, 7.348, 16.214], [4.177, 4.193, 15.668], [6.852, 5.832, 10.66], [5.933, 0.457, 18.468], [9.497, 6.766, 9.264]]}, "structure_after_r2SCAN": {"cell_angstrom": [10.5, 10.5, 29.0], "elements": "O O O O Si Si O Si Si Si Si O O Si O O O O Si O O O Si O O O Si Si O Si Si Si Si O O O O Si O O O Si O Si O O O O Si O O O O O O Si Si O Si O O O O O Si O O O O Si O O Hf O O O O O O O O O O O O O O Hf O Hf O Hf O O Hf O O O O O Hf Hf O Hf O O O O O Hf O Hf Hf Hf O Hf O Hf O Hf O O O O O O Hf Hf Hf O Hf O O O Hf Hf Hf O O O O Hf Hf O O O Y O Y Y O O O Li O Y O Y Y O O Li", "tags": "111001101011111101001001001001000101011101111011100000110100111010100101112111121122211222112212121121212222222112221212121211122212112121121112111111111111111111", "positions_angstrom": [[0.964, 2.989, 10.171], [1.602, 9.11, 11.674], [0.583, 6.976, 13.197], [1.158, 9.436, 7.368], [10.282, 9.322, 8.175], [7.357, 5.899, 13.824], [3.804, 2.258, 12.285], [3.871, 9.848, 6.683], [1.167, 1.604, 10.963], [7.702, 5.45, 6.634], [3.708, 0.266, 9.599], [4.393, 6.877, 11.201], [1.382, 5.334, 11.334], [9.812, 7.955, 13.326], [3.055, 10.531, 13.571], [0.07, 4.414, 13.515], [6.388, 6.367, 6.435], [8.472, 7.054, 13.556], [8.786, 3.986, 9.027], [4.925, 8.612, 6.513], [10.162, 4.922, 9.27], [4.45, 1.598, 9.004], [5.206, 7.167, 7.196], [5.903, 0.053, 15.737], [5.641, 7.363, 8.761], [8.546, 9.056, 5.595], [5.345, 7.39, 15.117], [4.771, 2.083, 7.491], [7.656, 3.997, 5.9], [1.156, 4.569, 9.939], [1.164, 9.407, 5.757], [3.706, 4.853, 8.091], [9.131, 0.048, 5.998], [4.785, 4.971, 9.287], [3.899, 6.18, 7.155], [8.249, 3.589, 10.453], [9.299, 10.493, 7.627], [7.121, 4.351, 11.331], [9.505, 8.87, 12.038], [7.727, 5.38, 15.292], [9.624, 7.906, 7.714], [0.185, 9.549, 11.162], [2.985, 2.166, 14.862], [6.52, 1.441, 15.114], [4.419, 9.975, 10.77], [0.422, 7.996, 5.349], [2.262, 0.82, 10.094], [5.897, 6.627, 13.727], [5.33, 6.341, 10.027], [3.931, 3.467, 7.259], [6.352, 2.299, 7.359], [4.395, 0.877, 6.448], [0.125, 0.099, 5.291], [2.744, 9.601, 5.498], [9.84, 8.848, 14.662], [2.77, 1.608, 13.35], [9.46, 7.758, 6.078], [8.134, 1.651, 15.056], [7.792, 2.586, 6.705], [8.871, 6.288, 5.858], [5.062, 4.075, 13.751], [5.953, 3.273, 11.433], [7.689, 4.676, 12.807], [8.246, 1.367, 5.716], [5.229, 2.8, 12.805], [8.867, 2.793, 7.916], [-0.138, 0.634, 10.932], [2.251, 5.004, 8.79], [7.91, 5.144, 8.24], [1.192, 5.438, 13.024], [3.472, 9.816, 8.271], [10.402, 8.897, 9.692], [1.141, 2.369, 17.712], [1.339, 9.824, 16.37], [0.533, 9.375, 23.499], [4.697, 5.832, 19.54], [-0.461, 9.272, 19.725], [5.803, 2.552, 16.085], [2.241, 4.202, 17.576], [5.775, 5.876, 23.502], [2.54, 9.443, 19.634], [2.21, 2.419, 19.783], [0.847, 7.624, 21.682], [8.59, 9.38, 23.449], [8.587, 5.884, 23.456], [8.653, 9.39, 17.155], [-0.18, 3.6, 18.608], [4.628, 0.627, 23.07], [3.378, 4.134, 21.489], [7.22, 5.88, 21.98], [5.126, 8.05, 18.247], [3.554, 7.511, 19.341], [3.377, 0.627, 21.484], [6.103, 4.129, 21.686], [6.023, 5.877, 18.028], [6.102, 0.628, 21.686], [2.192, 5.769, 19.83], [3.333, 5.887, 23.447], [7.374, 5.901, 19.899], [-0.264, 5.416, 16.419], [4.631, 4.128, 23.074], [3.651, 0.84, 19.371], [6.101, 7.629, 21.688], [3.497, 4.129, 19.321], [0.85, 0.627, 21.682], [8.63, 0.628, 21.496], [8.589, 2.378, 23.451], [5.776, 9.379, 23.502], [0.848, 4.131, 21.676], [1.965, 9.376, 21.966], [3.334, 9.379, 23.439], [8.762, 0.431, 19.326], [0.964, 9.187, 18.19], [-0.615, 0.626, 23.077], [8.629, 4.131, 21.497], [4.627, 7.628, 23.074], [-0.229, 7.589, 17.824], [-0.614, 4.127, 23.078], [7.586, 7.191, 17.832], [-0.617, 7.625, 23.08], [2.207, 7.426, 17.903], [0.532, 5.873, 23.5], [7.443, 9.373, 19.693], [0.532, 2.38, 23.493], [7.347, 4.189, 17.928], [4.815, 2.504, 19.659], [6.201, 2.43, 18.124], [1.968, 5.878, 21.969], [7.218, 9.378, 21.978], [3.335, 2.379, 23.438], [8.662, 4.255, 19.446], [5.776, 2.378, 23.498], [2.829, 1.166, 17.585], [0.012, 0.723, 18.262], [7.22, 2.378, 21.976], [8.805, 7.633, 19.387], [1.967, 2.38, 21.964], [4.818, 4.109, 17.743], [7.714, 2.361, 19.836], [8.63, 7.625, 21.496], [-0.582, 5.906, 19.576], [0.795, 5.761, 18.07], [6.607, 9.444, 17.434], [3.377, 7.627, 21.486], [7.61, 0.974, 17.753], [6.636, 8.148, 15.734], [9.392, 3.791, 15.125], [4.142, 8.364, 14.676], [9.736, 0.262, 15.839], [3.422, 10.389, 15.69], [1.37, 1.835, 12.564], [2.612, 5.323, 13.773], [4.967, 6.168, 16.161], [4.237, 5.575, 12.794], [5.984, 1.593, 13.579], [3.595, 8.747, 12.286], [0.221, 2.267, 15.991], [8.873, 7.285, 16.057], [3.904, 4.135, 15.574], [6.743, 5.79, 10.685], [5.249, 0.316, 18.349], [9.582, 6.846, 9.311]]}, "run_times": ["melt and quench of 2 cells with the learned potential PET-MAD, 64 runs (162 atoms): 1,920 to 5,790 s each on 4 vCPUs (AMD EPYC, Intel Xeon).", "r²SCAN relaxation, 128 runs (162 atoms): 92 to 1,271 s each on 16 vCPUs (AMD EPYC, Intel Xeon).", "HSE06 single point, 4 runs (162 atoms): 438 to 804 s each on 16 vCPUs (AMD EPYC, Intel Xeon)."]}